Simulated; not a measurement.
{"formula": "MnNi6In", "space_group": "P4/mmm", "property": "optical response and colour of a metal", "method": {"name": "r²SCAN", "program": "dft", "known_error": "In our tests on 21 metals, its reflectance near 633 nm missed the measured one by 4 percentage points in the median, but by 19 to 28 in copper, TiN and AuAl₂, and in an earlier test by 38 in VN."}, "notes": ["The spectrum is that of independent particles, without local fields or spin–orbit coupling. The free electrons' damping isn't calculated, but taken as 0.1 eV. The transitions between bands are smeared by 0.1 eV, and their lifetimes, which would smooth peaks and dips, are left out.", "A reflectance is a flat surface's at normal incidence, and the colour is that of its mirror reflection in daylight. They and ε are means over polarisations. The film is free-standing and has that mean ε, and the sunlight is AM1.5G. The sphere is far smaller than the wavelength, and a value for a range is a mean over photon energy.", "These are the figures of the magnetic order that is given, and can change much with that order. The plasma energy and colour can be far off if the moments are false.", "The lowest plasmon is taken as the first energy at which ε₁ rises through zero with an ε₂ under 2, or under 5 if that zero is sharp. The strongest peak of energy loss can lie far higher. Over 8 eV ε₁ often grazes zero, so the plasmon can be many eV wide, and another zero could have counted. Its energy hasn't been tested against measurement.", "The remaining notes are on the crystal's structure and ground state.", "r²SCAN can give a metal moments that are too large, or that the real one lacks, and can choose the wrong order."], "structure": {"cell": {"a": 3.638, "c": 7.202}, "sites": [["Mn", "1a", 0, 0, 0], ["Ni", "1c", 0.5, 0.5, 0], ["Ni", "1d", 0.5, 0.5, 0.5], ["Ni", "4i", 0, 0.5, 0.2373], ["In", "1b", 0, 0, 0.5]], "relaxed_in": "r²SCAN", "starting_structure": "a calculated one from the Alexandria database"}, "values": {"unscreened_plasma_energy_of_free_electrons_eV": 5.36, "least_unscreened_plasma_energy_over_polarisations_eV": 5.19, "polarisation_of_plasmon_and_onset": "none, as they are those of the mean ε", "lowest_plasmon_eV": 11.59, "interband_onset_eV": null, "reflectance_percent": {"450 nm": 59, "550 nm": 63, "633 nm": 66, "650 nm": 65}, "permittivity_at_633_nm": {"ε1": -10, "ε2": 28}, "interband_ε2": {"0.5 eV": 40, "0.75 eV": 43, "1 eV": 34, "1.25 eV": 31, "1.5 eV": 26, "2 eV": 26, "3 eV": 12, "5 eV": 7.9}, "plasmonic_quality_−ε1/ε2_at_633_nm": 0.37, "colour_CIELAB": {"L*": 84, "a*": 1, "b*": 4, "C*": 4}, "sunlight_absorbed_by_an_opaque_piece_percent": 35, "daylight_through_a_10_nm_film_percent": 20, "width_of_hyperbolic_range_eV": 0.0, "absorption_of_a_small_sphere_in_water_um2_per_um3": {"400 to 700 nm": 15, "700 to 1350 nm": 4.6}, "mean_interband_ε2_from_800_to_2500_nm": 35}, "ground_state": {"method": "r²SCAN", "program": "dft", "energy_above_hull_meV_per_atom": 45, "magnetic_order": "ferromagnetic"}, "notes_on_the_results": {"notes": ["The free electrons' plasma energy is 5.36 eV (5.4 across c and 5.2 along c). With the transitions between bands, the lowest plasmon lies at 11.59 eV, where the mean ε₁ rises through zero and ε₂, with the free electrons' part, is 1.9.", "The mean ε₂ of the transitions between bands is already over 1 at 0.3 eV, the lowest energy that is looked at, so no onset is given. A clear window, in which it stays under 1 just above the plasmon, is looked for only where the plasmon lies under 5 eV.", "At 633 nm, depending on the polarisation, it reflects 65% across c and 68% along c, a contrast of 3 points.", "The absorption of a small sphere of it in water has no strong, clear peak between 0.5 and 5 eV, but rises to 64 μm² per μm³ by 5 eV. The sphere's plasmon needs ε₁ near −3.5 and a small ε₂.", "From 1.50 eV to 1.67 eV, ε₁ is negative for one polarisation and positive for another. But to count as hyperbolic it has to be larger in size than ε₂ in both, and no such range is 0.05 eV wide. Within that stretch it comes nearest at 1.60 eV, where ε is −2.5 + 26i across c and 1.9 + 30i along c."]}, "run_times": {"this_property": ["r²SCAN single point with independent-particle optics (8 atoms, 968 k-points, 484-point k-mesh for the optics, 140 bands, k·p interpolation between the k-points, spin-polarised): 3.1 min on 4 vCPUs (AMD EPYC)."]}}